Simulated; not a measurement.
{"material": "amorphous SiO₂/largely crystalline HfO₂ with an oxide layer of 75% W and 25% Ge", "family": "dipole layers between amorphous silica and largely crystalline hafnia", "design": {"dopant": "W", "codopant": "Ge", "share": 25}, "added_cations_1e14_per_cm2": {"Ge": 1.81, "W": 5.44}, "method": "Learned potentials made this structure. NEP89 quenched the two films, and PET-MAD relaxed them, and then, with every mass set to 25 u, melted the middle of the stack at 5000 K, held it at 3200 K for 4.5 ps, cooled it to 1400 K in 9 ps and then to 100 K, and relaxed it. r²SCAN at 500 eV (PAW, Γ point, dipole correction) then relaxed it for up to 12 steps, towards 0.12 eV/Å. Atoms tagged 0 stayed where the potentials put them, and those tagged 2 moved as one body. The undoped stacks' and crystalline oxides' values were calculated beforehand in the DFT code, with the same PAW files. A threshold shift is the vacuum step of a blank, which is the same stack with a layer of HfO₂, less this stack's.", "check_against_measurements": "This method missed its check: for six elements, differences between mean shifts were 0.32 V off, where 0.25 was allowed and predicting no change gives 0.44. That supports a large change's direction, and not its size. The other quantities are unchecked. No measured shift was compared for Ge. No measured shift was compared for W.", "limits": "There is no silicon channel, gate metal or fixed charge, and the layer was put at the interface by hand. The potentials have no explicit long-range electrostatics. PET-MAD's energies favour large dipoles more than r²SCAN's do, so it probably exaggerates differences between layers. The slab's free faces can set its gap. The melt's height is fixed by an assumed volume for each oxide, which the added thickness mostly repeats.", "note": "This is one small glass. Its step scatters from glass to glass by 0.6 to 1.2 V, depending on the layer, so only the mean of many is a prediction. A state's shares are as the DFT code divides it among the atoms, and another division would give other shares.", "zero_of_the_shifts": "The blank only adds HfO₂ to HfO₂, which should shift nothing, yet its vacuum step lies 0.26 ± 0.05 V from that of the stack with no layer, for an unknown cause. So the zero of these shifts is unsure by about that much, and those from the blank were mostly more negative than the measured ones.", "threshold_shift_of_all_cells_V": {"mean": -0.291, "standard_error": 0.09, "cells": 120, "mean_from_the_stack_with_no_layer": -0.028}, "r2SCAN": {"vacuum_step_hafnia_less_silica_eV": -0.72, "slab_gap_eV": 2.676, "highest_filled_state_shares": {"O": 0.95, "Si": 0.0, "Hf": 0.05, "W": 0.0, "Ge": 0.0}, "lowest_empty_state_shares": {"O": 0.38, "Si": 0.0, "Hf": 0.09, "W": 0.53, "Ge": 0.0}, "threshold_shift_V": -0.869, "largest_force_left_eV_per_angstrom": 0.178, "dopants": {"Ge": {"effective_coordination_number": 3.99, "oxygen_bond_angstrom": 1.736, "share_of_its_oxygens_on_Si": 0.75, "share_of_its_oxygens_on_Hf": 0.12}, "W": {"effective_coordination_number": 4.28, "oxygen_bond_angstrom": 1.809, "share_of_its_oxygens_on_Si": 0.11, "share_of_its_oxygens_on_Hf": 0.67}}, "Si_O_Si_bridges": 43, "oxygens_on_one_Si": 10, "O_O_bonds": 0}, "structure_from_the_learned_potentials": {"cell_angstrom": [10.5, 10.5, 30.0], "elements": "O Si O O Si O O O O O O O Si Si O O Si Si O O Si O O O O O O Si Si O Si Si O Si Si Si O Si O O O Si Si O O O O O Si Si O O Si Si O O O O O O Si O O O O Si O O O O Si O O O O Hf O O Hf O O O O O O O Hf O O O O O O Hf O O O O Hf O O O Hf Hf O O Hf Hf O O O O O O O O Hf O Hf O Hf Hf O Hf O Hf O Hf O Hf Hf O Hf O O Hf O Hf Hf O O Hf O Hf O O O O W O O W O O O O O W Ge O O W O O O Ge W O O O O O W O", "tags": "111010100010011100000100100111111011000101011111000100100001010010110010122222112211112221212122112212111122211111121222122221212111212122211211111111111111111111111111111111", "positions_angstrom": [[2.194, 5.601, 9.481], [1.82, 6.681, 10.596], [7.745, 2.344, 11.949], [10.174, 3.996, 5.026], [5.033, 0.198, 10.815], [6.128, 1.006, 5.504], [5.346, 1.443, 9.793], [4.032, 7.667, 8.127], [0.287, 7.834, 7.342], [8.171, 8.088, 7.692], [3.84, 0.366, 11.9], [9.475, 1.37, 5.417], [5.433, 10.312, 6.398], [3.395, 4.55, 9.312], [9.845, 8.817, 9.692], [9.201, 0.209, 11.527], [9.619, 8.668, 8.092], [2.504, 10.096, 6.66], [2.319, 4.42, 5.404], [2.261, 8.677, 5.858], [0.765, 8.012, 5.798], [4.752, 5.286, 9.764], [1.303, 0.606, 6.287], [10.314, 9.224, 5.187], [6.88, 6.809, 9.804], [5.412, 8.695, 6.081], [7.575, 3.194, 5.328], [3.074, 4.517, 14.165], [3.848, 6.92, 12.827], [2.996, 3.279, 10.249], [5.807, 6.006, 10.745], [7.825, 0.955, 11.17], [10.102, 4.114, 9.634], [4.936, 7.294, 6.823], [2.181, 3.133, 11.655], [10.274, 4.91, 11.032], [6.409, 2.52, 7.63], [6.594, 1.3, 8.692], [6.242, 6.45, 7.27], [0.942, 4.142, 11.793], [8.523, 5.543, 8.25], [9.962, 9.317, 11.23], [10.264, 0.127, 6.071], [7.938, 1.21, 9.542], [7.638, 3.321, 16.898], [2.558, 6.406, 11.996], [3.79, 3.627, 15.309], [5.09, 7.064, 11.78], [9.132, 2.937, 5.734], [0.816, 5.0, 5.658], [6.099, 10.469, 7.881], [2.29, 8.108, 10.067], [6.217, 2.586, 6.005], [9.75, 4.507, 8.124], [0.229, 6.465, 10.802], [9.269, 3.171, 7.339], [0.504, 5.069, 7.256], [4.152, 6.164, 5.947], [0.719, 6.55, 5.094], [4.59, 9.396, 9.962], [3.755, 4.588, 6.177], [3.144, 3.538, 12.88], [2.544, 9.824, 8.252], [3.454, 4.271, 7.741], [9.1, 8.231, 12.134], [7.463, 6.754, 8.263], [1.508, 1.676, 11.839], [6.521, 0.007, 11.477], [3.888, 0.28, 6.257], [4.923, 3.544, 5.679], [3.392, 8.76, 9.112], [9.679, 10.195, 7.534], [9.228, 0.85, 21.282], [2.85, 2.405, 22.954], [0.125, 2.397, 23.149], [4.255, 7.646, 23.444], [2.883, 0.648, 24.905], [8.134, 0.649, 24.905], [0.184, 6.396, 19.82], [1.18, 10.21, 20.52], [0.118, 5.893, 23.153], [8.129, 4.148, 24.92], [1.519, 4.949, 20.481], [4.908, 5.859, 19.523], [4.431, 3.058, 18.713], [5.237, 2.183, 16.586], [9.502, 4.144, 23.444], [2.879, 4.145, 24.914], [0.444, 0.642, 24.964], [9.59, 6.36, 16.13], [2.842, 5.891, 22.957], [2.193, 2.084, 19.802], [8.092, 5.891, 22.959], [6.344, 2.311, 18.234], [8.101, 2.407, 22.958], [0.125, 9.392, 23.145], [4.046, 0.463, 21.349], [7.0, 4.142, 19.376], [1.592, 2.396, 24.536], [8.131, 7.644, 24.909], [1.911, 7.416, 20.311], [5.69, 7.651, 24.974], [0.841, 5.366, 16.554], [1.565, 0.245, 18.437], [10.349, 4.641, 18.515], [9.507, 3.731, 21.06], [4.255, 4.148, 23.444], [6.843, 2.399, 24.541], [5.371, 9.396, 23.152], [9.136, 1.022, 16.166], [6.66, 5.681, 17.064], [8.213, 8.697, 17.062], [8.145, 6.578, 19.374], [4.108, 4.148, 21.362], [6.248, 0.252, 17.923], [0.44, 7.645, 24.969], [4.006, 2.312, 20.644], [5.694, 0.648, 24.966], [9.506, 7.642, 23.441], [5.688, 4.148, 24.973], [9.784, 9.549, 20.551], [4.26, 0.65, 23.44], [2.879, 7.644, 24.911], [6.838, 5.897, 24.544], [5.376, 2.4, 23.151], [8.006, 2.373, 20.857], [5.368, 5.899, 23.158], [10.288, 8.374, 16.788], [2.849, 9.395, 22.956], [3.333, 5.992, 20.836], [8.084, 5.084, 15.685], [0.284, 2.003, 18.182], [1.591, 9.392, 24.536], [10.279, 9.528, 18.566], [8.101, 9.395, 22.957], [0.578, 3.329, 19.823], [0.437, 4.143, 24.97], [9.512, 0.644, 23.439], [6.841, 9.396, 24.538], [0.678, 6.993, 18.001], [1.32, 9.748, 16.57], [1.587, 5.892, 24.54], [9.824, 7.669, 21.173], [2.98, 9.271, 20.786], [3.416, 8.262, 13.615], [9.94, 3.795, 16.014], [2.159, 10.463, 14.135], [5.893, 7.888, 18.49], [7.035, 9.204, 18.298], [0.975, 9.477, 11.81], [6.104, 1.928, 20.318], [6.612, 5.836, 18.858], [4.092, 5.765, 13.93], [7.65, 6.691, 14.369], [2.404, 4.29, 17.438], [9.712, 8.822, 14.838], [1.645, 4.92, 14.771], [9.304, 2.414, 17.114], [2.152, 0.17, 12.395], [8.984, 4.964, 11.962], [3.948, 9.095, 16.153], [2.557, 8.938, 15.21], [6.337, 4.777, 11.637], [7.812, 9.47, 19.859], [2.563, 1.492, 16.97], [7.632, 3.99, 12.455], [3.585, 2.903, 16.976], [4.208, 7.721, 21.356], [8.374, 1.947, 18.827], [3.214, 9.854, 18.916], [7.529, 3.997, 14.162], [1.584, 7.429, 15.654], [8.352, 8.259, 13.831], [7.122, 9.421, 13.953]]}, "structure_after_r2SCAN": {"cell_angstrom": [10.5, 10.5, 30.0], "elements": "O Si O O Si O O O O O O O Si Si O O Si Si O O Si O O O O O O Si Si O Si Si O Si Si Si O Si O O O Si Si O O O O O Si Si O O Si Si O O O O O O Si O O O O Si O O O O Si O O O O Hf O O Hf O O O O O O O Hf O O O O O O Hf O O O O Hf O O O Hf Hf O O Hf Hf O O O O O O O O Hf O Hf O Hf Hf O Hf O Hf O Hf O Hf Hf O Hf O O Hf O Hf Hf O O Hf O Hf O O O O W O O W O O O O O W Ge O O W O O O Ge W O O O O O W O", "tags": "111010100010011100000100100111111011000101011111000100100001010010110010122222112211112221212122112212111122211111121222122221212111212122211211111111111111111111111111111111", "positions_angstrom": [[2.46, 5.621, 9.632], [1.996, 6.691, 10.716], [7.867, 2.342, 11.981], [10.174, 3.996, 5.026], [5.116, 0.182, 10.822], [6.128, 1.006, 5.504], [5.38, 1.444, 9.814], [4.032, 7.667, 8.127], [0.287, 7.834, 7.342], [8.171, 8.088, 7.692], [3.937, 0.326, 11.914], [9.475, 1.37, 5.417], [5.433, 10.312, 6.398], [3.522, 4.466, 9.329], [9.887, 8.789, 9.693], [9.288, 0.219, 11.467], [9.619, 8.668, 8.092], [2.504, 10.096, 6.66], [2.319, 4.42, 5.404], [2.261, 8.677, 5.858], [0.765, 8.012, 5.798], [4.974, 5.004, 9.774], [1.303, 0.606, 6.287], [10.314, 9.224, 5.187], [6.923, 6.762, 9.809], [5.412, 8.695, 6.081], [7.575, 3.194, 5.328], [3.398, 4.301, 14.158], [4.059, 6.77, 12.895], [3.008, 3.175, 10.182], [5.932, 5.871, 10.756], [7.903, 0.971, 11.162], [10.188, 4.14, 9.616], [4.936, 7.294, 6.823], [2.262, 3.073, 11.626], [10.41, 4.919, 11.015], [6.409, 2.52, 7.63], [6.594, 1.3, 8.692], [6.242, 6.45, 7.27], [1.044, 4.102, 11.785], [8.523, 5.543, 8.25], [10.066, 9.333, 11.211], [10.264, 0.127, 6.071], [7.949, 1.236, 9.534], [8.422, 3.383, 17.05], [2.642, 6.453, 12.173], [3.971, 3.183, 15.197], [5.145, 6.942, 11.702], [9.132, 2.937, 5.734], [0.816, 5.0, 5.658], [6.099, 10.469, 7.881], [2.415, 8.122, 10.15], [6.217, 2.586, 6.005], [9.75, 4.507, 8.124], [0.401, 6.458, 10.818], [9.269, 3.171, 7.339], [0.504, 5.069, 7.256], [4.152, 6.164, 5.947], [0.719, 6.55, 5.094], [4.666, 9.414, 9.927], [3.755, 4.588, 6.177], [3.301, 3.463, 12.784], [2.544, 9.824, 8.252], [3.454, 4.271, 7.741], [9.312, 8.265, 12.212], [7.463, 6.754, 8.263], [1.591, 1.631, 11.909], [6.604, 0.019, 11.493], [3.888, 0.28, 6.257], [4.923, 3.544, 5.679], [3.435, 8.781, 9.118], [9.679, 10.195, 7.534], [10.066, 0.711, 21.426], [3.755, 2.259, 23.121], [1.029, 2.25, 23.315], [5.159, 7.5, 23.611], [3.787, 0.502, 25.072], [9.039, 0.502, 25.072], [1.089, 6.306, 20.013], [1.894, 9.927, 20.668], [1.023, 5.747, 23.32], [9.033, 4.001, 25.086], [2.364, 4.777, 20.642], [5.361, 5.924, 19.386], [5.016, 2.787, 18.872], [6.015, 2.93, 16.662], [10.406, 3.997, 23.611], [3.783, 3.999, 25.081], [1.348, 0.495, 25.13], [10.207, 6.335, 16.316], [3.746, 5.744, 23.124], [2.845, 1.888, 20.085], [8.996, 5.745, 23.125], [7.033, 2.501, 18.396], [9.006, 2.261, 23.125], [1.03, 9.245, 23.312], [4.904, 0.323, 21.493], [7.488, 4.345, 19.276], [2.497, 2.25, 24.703], [9.036, 7.498, 25.076], [2.754, 7.278, 20.488], [6.594, 7.505, 25.141], [1.479, 5.404, 16.698], [2.301, 0.15, 18.646], [11.179, 4.597, 18.673], [10.279, 3.608, 21.237], [5.159, 4.001, 23.61], [7.748, 2.253, 24.708], [6.276, 9.25, 23.319], [9.809, 1.034, 16.328], [7.314, 5.83, 16.988], [8.844, 8.798, 17.168], [8.48, 6.823, 19.484], [5.003, 4.031, 21.504], [6.968, 0.464, 17.885], [1.344, 7.498, 25.136], [4.744, 2.182, 20.809], [6.599, 0.501, 25.133], [10.411, 7.496, 23.608], [6.592, 4.001, 25.14], [10.43, 9.403, 20.644], [5.165, 0.503, 23.607], [3.784, 7.498, 25.078], [7.743, 5.75, 24.711], [6.28, 2.254, 23.318], [8.808, 2.196, 21.058], [6.272, 5.753, 23.324], [10.888, 8.374, 16.952], [3.754, 9.248, 23.122], [4.168, 5.842, 20.997], [8.728, 5.04, 15.76], [1.045, 1.946, 18.297], [2.496, 9.245, 24.703], [10.909, 9.543, 18.698], [9.006, 9.248, 23.124], [1.324, 3.221, 19.987], [1.342, 3.997, 25.137], [10.416, 0.497, 23.606], [7.746, 9.25, 24.705], [1.296, 7.025, 18.194], [1.919, 9.744, 16.706], [2.492, 5.745, 24.707], [10.59, 7.516, 21.273], [3.781, 9.14, 20.961], [3.846, 8.107, 13.762], [10.671, 3.765, 16.136], [2.419, 10.326, 14.136], [6.399, 8.089, 18.4], [7.622, 9.357, 18.334], [1.075, 9.498, 11.795], [6.895, 1.998, 20.47], [7.096, 6.025, 18.775], [4.435, 5.529, 13.87], [8.27, 6.683, 14.498], [3.176, 4.336, 17.472], [10.351, 8.732, 14.933], [2.099, 4.898, 14.863], [10.06, 2.426, 17.265], [2.269, 0.131, 12.426], [9.114, 5.002, 11.923], [4.513, 9.259, 16.078], [3.055, 8.942, 15.291], [6.514, 4.767, 11.772], [8.424, 9.58, 19.904], [3.453, 1.36, 17.257], [7.852, 3.985, 12.534], [4.232, 2.92, 17.012], [5.038, 7.584, 21.518], [9.12, 2.086, 19.008], [3.945, 9.744, 19.087], [8.021, 3.998, 14.239], [2.214, 7.388, 15.866], [8.882, 8.288, 14.008], [7.681, 9.453, 14.307]]}, "run_times": ["melt and quench of 2 cells with the learned potential PET-MAD, 64 runs (174 atoms): 2,269 to 6,109 s each on 4 vCPUs (AMD EPYC, Intel Xeon).", "r²SCAN relaxation, 127 runs (174 atoms): 127 to 1,361 s each on 16 vCPUs (AMD EPYC, Intel Xeon).", "HSE06 single point, 4 runs (174 atoms): 421 to 807 s each on 16 vCPUs (AMD EPYC, Intel Xeon)."]}